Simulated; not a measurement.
{"formula": "Sc3Zr3FeSb2", "space_group": "P-62m", "property": "optical response and colour of a metal", "method": {"name": "r²SCAN", "program": "dft", "known_error": "In our tests on 21 metals, its reflectance near 633 nm missed the measured one by 4 percentage points in the median, but by 19 to 28 in copper, TiN and AuAl₂, and in an earlier test by 38 in VN."}, "notes": ["The spectrum is that of independent particles, without local fields or spin–orbit coupling. The free electrons' damping isn't calculated, but taken as 0.1 eV. The transitions between bands are smeared by 0.1 eV, and their lifetimes, which would smooth peaks and dips, are left out.", "A reflectance is a flat surface's at normal incidence, and the colour is that of its mirror reflection in daylight. They and ε are means over polarisations. The film is free-standing and has that mean ε, and the sunlight is AM1.5G. The sphere is far smaller than the wavelength, and a value for a range is a mean over photon energy.", "These are the figures of the magnetic order that is given, and can change much with that order. The plasma energy and colour can be far off if the moments are false.", "The lowest plasmon is taken as the first energy at which ε₁ rises through zero with an ε₂ under 2, or under 5 if that zero is sharp. The strongest peak of energy loss can lie far higher. Over 8 eV ε₁ often grazes zero, so the plasmon can be many eV wide, and another zero could have counted. Its energy hasn't been tested against measurement.", "The remaining notes are on the crystal's structure and ground state.", "r²SCAN puts the magnetic metals Cr, Fe and Co too low in energy beside many of their compounds, so one that has been made can seem unstable, most of all where that element is among its competing phases.", "r²SCAN can give a metal moments that are too large, or that the real one lacks, and can choose the wrong order."], "values": {"unscreened_plasma_energy_of_free_electrons_eV": 2.13, "least_unscreened_plasma_energy_over_polarisations_eV": 1.59, "polarisation_of_plasmon_and_onset": "along c", "lowest_plasmon_eV": 15.87, "interband_onset_eV": null, "reflectance_percent": {"450 nm": 43, "550 nm": 43, "633 nm": 51, "650 nm": 51}, "permittivity_at_633_nm": {"ε1": 1.2, "ε2": 18}, "interband_ε2": {"0.5 eV": 55, "0.75 eV": 43, "1 eV": 30, "1.25 eV": 25, "1.5 eV": 21, "2 eV": 17, "3 eV": 13, "5 eV": 8.8}, "colour_CIELAB": {"L*": 73, "a*": 5, "b*": 3, "C*": 6}, "sunlight_absorbed_by_an_opaque_piece_percent": 49, "daylight_through_a_10_nm_film_percent": 32, "width_of_hyperbolic_range_eV": 0.0, "absorption_of_a_small_sphere_in_water_um2_per_um3": {"400 to 700 nm": 16, "700 to 1350 nm": 5.9}, "mean_interband_ε2_from_800_to_2500_nm": 33}, "structure": {"cell": {"a": 7.689, "c": 3.901}, "sites": [["Sc", "3f", 0.4001, 0, 0], ["Zr", "3g", 0.7675, 0, 0.5], ["Fe", "1a", 0, 0, 0], ["Sb", "2d", "1/3", "2/3", 0.5]], "relaxed_in": "r²SCAN", "starting_structure": "a calculated one from the Open Quantum Materials Database"}, "ground_state": {"method": "r²SCAN", "program": "dft", "energy_above_hull_meV_per_atom": 51, "magnetic_order": "ferromagnetic"}, "notes_on_the_results": {"notes": ["The free electrons' plasma energy is 2.13 eV (1.6 across c and 2.9 along c). The plasmon is given for light polarised along c, where the crystal conducts best. That polarisation's ε₁ first rises through zero at 0.41 eV, but with an ε₂ of 53 that is too damped to count as a plasmon. The lowest zero that is sharp, or has little loss, is the plasmon at 15.87 eV.", "For light polarised along c, the ε₂ of the transitions between bands is already over 1 at 0.3 eV, the lowest energy that is looked at, so no onset is given. A clear window, in which it stays under 1 just above the plasmon, is looked for only where the plasmon lies under 5 eV.", "At 633 nm, by axis, ε is 1.8 + 18i across c and −0.14 + 18i along c.", "The absorption of a small sphere of it in water has no strong, clear peak between 0.5 and 5 eV, but rises to 55 μm² per μm³ by 5 eV. The sphere's plasmon needs ε₁ near −3.5 and a small ε₂.", "From 4.59 eV to 5.27 eV, ε₁ is negative for one polarisation and positive for another, and that is the widest of several such stretches. But to count as hyperbolic it has to be larger in size than ε₂ in both, and no such range is 0.05 eV wide. Within that stretch it comes nearest at 4.96 eV, where ε is −1.1 + 8.6i across c and 1.2 + 9.2i along c."]}, "run_times": {"this_property": ["r²SCAN single point with independent-particle optics (9 atoms, 637 k-points, 154 bands, k·p interpolation between the k-points, spin-polarised): 4.2 min on 4 vCPUs (AMD EPYC)."]}}